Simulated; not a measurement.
{"formula": "Hg2MnTe3", "space_group": "P3m1", "property": "relaxed structure and formation energy", "method": {"name": "r²SCAN+rVV10", "program": "dft"}, "notes": ["A learned potential took the relaxation's first steps, and DFT finished it. No distortion of lower symmetry was looked for, except any that an order of spins or orbitals brings, so the crystal may be unstable against one.", "The values with spin–orbit coupling rest on a further run, with no atom moved and the spins started along c. All the others leave it out.", "The hull is built from a list of measured and predicted phases of these elements, in the same method. Most of those were relaxed by a learned potential and then loosely by DFT, which in a few left the potential's cell as it was.", "In our tests the cohesive energies of 22 transition metals missed by 0.4 eV per atom on average, and a compound carries its elements' errors in proportion.", "A label such as Hg1 counts that element's sites, in the structure's order.", "Our list of phases has no other structure of this formula, so none was compared.", "The relaxed crystal is itself among the listed phases, one from the Materials Project.", "A non-collinear magnetic order, of which none was calculated, may be lower.", "Its gap is called direct or indirect in the zone of the magnetic cell, which is twice as large as the crystal's primitive cell and folds its bands.", "Its two gaps alone don't show whether spin–orbit coupling has inverted the bands.", "r²SCAN+rVV10 can choose the wrong magnetic order, or give one to a crystal that really has none."], "caution": "Some of these results are doubtful; see the notes after them.", "structure": {"cell": {"a": 4.565, "c": 11.102}, "sites": [["Hg", "1a", 0, 0, 0], ["Hg", "1b", "1/3", "2/3", 0.3419], ["Mn", "1c", "2/3", "1/3", 0.6654], ["Te", "1a", 0, 0, 0.2533], ["Te", "1b", "1/3", "2/3", 0.5972], ["Te", "1c", "2/3", "1/3", 0.9101]], "relaxed_in": "r²SCAN+rVV10", "before_relaxation": {"source": "a calculated one from the Materials Project", "space_group": "P3m1", "cell": {"a": 4.613, "c": 11.18}, "sites": [["Hg", "1a", 0, 0, 0], ["Hg", "1b", "1/3", "2/3", 0.3416], ["Mn", "1c", "2/3", "1/3", 0.6661], ["Te", "1a", 0, 0, 0.2539], ["Te", "1b", "1/3", "2/3", 0.5973], ["Te", "1c", "2/3", "1/3", 0.9108]]}}, "values": {"formation_energy_eV_per_atom": -0.279, "energy_above_hull_meV_per_atom": 17, "cohesive_energy_eV_per_atom": 2.36, "band_gap_eV": 0.29, "gap_is_direct": true, "least_direct_gap_eV": 0.29, "density_g_per_cm3": 6.95, "volume_Å3_per_atom": 33.39, "magnetic_order": "antiferromagnetic", "kind_of_order_is_decided_in_this_method": true, "net_moment_μB_per_formula_unit": 0.0, "formation_energy_with_spin_orbit_eV_per_atom": -0.288, "band_gap_with_spin_orbit_eV": 0.1, "dimensions_of_bonding": 3, "is_polar": true, "nearest_neighbours_Å": {"Mn–Te": 2.72, "Hg–Te": 2.81}, "neighbours": {"Hg1": "4 Te (1 at 2.81 and 3 at 2.82 Å) [HgTe₄ tetrahedron]", "Hg2": "4 Te (3 at 2.81 and 1 at 2.83 Å) [HgTe₄ tetrahedron]", "Mn": "4 Te (1 at 2.72 and 3 at 2.74 Å) [MnTe₄ tetrahedron, angles 106 to 113°]", "Te1": "4 Hg at 2.81 Å", "Te2": "3 Mn at 2.74 Å and 1 Hg at 2.83 Å", "Te3": "1 Mn at 2.72 Å and 3 Hg at 2.82 Å"}, "lowest_mixture_of_other_formulas": [{"formula": "HgTe", "space_group": "F-43m", "share_of_atoms": 0.667, "formation_energy_eV_per_atom": -0.161, "structure_is_from": "the Materials Project"}, {"formula": "MnTe", "space_group": "P4/nmm", "share_of_atoms": 0.333, "formation_energy_eV_per_atom": -0.568, "structure_is_from": "our own calculations"}], "energy_above_that_mixture_meV_per_atom": 17}, "notes_on_the_results": {"notes": ["Through its 4 Te, each Hg shares corners with 9 Hg (Hg–Te–Hg 108 to 110°) and 3 Mn. Through its 4 Te, Mn shares corners with 6 Hg and 6 Mn (Mn–Te–Mn 113°).", "The formation energy is relative to solid Hg, antiferromagnetic δ-Mn (lower in r²SCAN+rVV10 than its usual form) and trigonal Te.", "The MnTe in the mixture lies 12 meV per atom below its usual form, which is in space group P6_3/mmc (COD 1537607).", "In its magnetic order, a distortion strains the crystal by up to 0.3% and shifts atoms by up to 0.02 Å, which is averaged out in the structure that is given.", "Calculated moments can open a gap as narrow as this crystal's in one that is really a metal, as r²SCAN's do in TaSe₂, though a real gap may also be wider."], "on_the_method": {"known_error": "On compounds with a large volume per atom in our tests, it missed measured formation enthalpies by 0.06 eV per atom and volumes by 1.7% on average. Its competing phases and elements may have used any of our builds. Put on one zero, their energies agreed within 0.13 meV per atom in nine of ten, but about one magnetic run in fifty ended in another state."}}, "run_times": {"relaxation_and_ground_state": ["r²SCAN+rVV10 single point, 3 runs (6 atoms, spin-polarised): from 24 s (243 k-points, light settings) to 28 s (288 k-points, light settings) on 4 vCPUs (Intel Xeon), summing to 77 s.", "r²SCAN+rVV10 single point, 6 runs (spin-polarised): from 6 s (12 atoms, 144 k-points, light settings) to 20 s (12 atoms, 96 k-points) on 16 vCPUs, summing to 87 s.", "r²SCAN+rVV10 relaxation, 2 runs (spin-polarised): 15 s (6 atoms, 243 k-points, 5 steps) and 16 s (12 atoms, 48 k-points, 4 steps) on 16 vCPUs.", "r²SCAN+rVV10 single point with band energies, 4 runs (12 atoms, spin-polarised): from 8 s (36 k-points, bands at 12 k-points) to 1.9 min (96 k-points, bands at 115 k-points) on 16 vCPUs, summing to 2.6 min.", "r²SCAN+rVV10+SOC single point with band energies, 2 runs (12 atoms, 36 k-points): 20 s (with a search for the band edges over many further k-points) and 40 s (bands at 12 k-points) on 16 vCPUs.", "Together these used 95 vCPU-minutes."]}}